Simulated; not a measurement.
{"formula": "Y3Co2Si7", "space_group": "Amm2", "property": "orbital make-up of the electronic states", "method": {"name": "r²SCAN, with Löwdin's projections of the states", "program": "our DFT code", "known_error": "In our tests on 61 crystals, our DFT code and VASP agreed within 0.05 eV on a centre and 1 point on a share nine times in ten, but another choice of orbitals often changes a share by 10 to 60% of itself, and typically moves a centre by 0.1 eV, or by 0.3 for an early metal's d and 0.7 for a metal's p."}, "notes": ["Our DFT code projects the states on free atoms' orbitals, made orthogonal by Löwdin's method, and our own script averages over energy, so counts and shares are approximate.", "A shell's centre is the mean energy of the middle 80% of its filled states, over all its element's atoms, and its marks are the means around their 10% and 90% points. Its count includes its share of the bonds, so a formally empty shell has one too.", "Energies are from the Fermi level, and states are counted down to −12 eV, or −17 for Y 4d and Si 3p. A shell may have gaps between its marks, so its centre is a mean and needn't be a level. Weight in a distant band can pull a mark far out, and the centre too.", "Densities of states are of both spins, and are converged to about 5%, except beside narrow peaks and in dips. Those at the Fermi level are averaged over about 0.1 eV, so beside a steep edge they take in its tail.", "The rest of the states lies in shells that aren't named, such as most elements' outer s, or in no orbital, as between the atoms. Most metals' empty p shells aren't projected on, so their neighbours' counts and shares take in part of that weight.", "The d shell of Y is wide enough to take in part of the neighbours' states, so its weight in the filled states and at the Fermi level can be too high.", "The remaining notes are on the crystal's structure and ground state.", "r²SCAN puts the magnetic metals Cr, Fe and Co too low in energy beside many of their compounds, so one that has been made can seem unstable, most of all where that element is among its competing phases."], "values": {"filled_shells": {"Y 4d": {"electrons_per_atom": 2.4, "centre_eV": -3.03, "lower_mark_eV": -8.3, "upper_mark_eV": -0.5}, "Co 3d": {"electrons_per_atom": 8.1, "centre_eV": -2.23, "lower_mark_eV": -4.1, "upper_mark_eV": -0.7}, "Si 3p": {"electrons_per_atom": 2.8, "centre_eV": -3.68, "lower_mark_eV": -8.0, "upper_mark_eV": -1.0}}, "states_at_the_fermi_level_per_eV_per_atom": 0.46, "mean_states_per_eV_per_atom_in_ranges_from_the_fermi_level": {"−1.5 to 0 eV": 0.56, "−0.3 to 0 eV": 0.54, "0 to 0.3 eV": 0.4, "0 to 1.5 eV": 0.29}, "shares_at_the_fermi_level_percent": {"Si 3p": 32, "Co 3d": 29, "Y 4d": 27, "the rest": 12}, "states_at_the_fermi_level_per_eV_per_atom_of_its_element": {"Y 4d": 0.5, "Co 3d": 0.8, "Si 3p": 0.25}}, "structure": {"cell": {"a": 4.04, "b": 3.988, "c": 24.656}, "sites": [["Y", "2a", 0, 0, 0], ["Y", "2a", 0, 0, 0.3688], ["Y", "2b", 0.5, 0, 0.6833], ["Co", "2b", 0.5, 0, 0.5548], ["Co", "2b", 0.5, 0, 0.8142], ["Si", "2a", 0, 0, 0.2033], ["Si", "2a", 0, 0, 0.5946], ["Si", "2a", 0, 0, 0.775], ["Si", "2b", 0.5, 0, 0.0942], ["Si", "2b", 0.5, 0, 0.2749], ["Si", "2b", 0.5, 0, 0.4636], ["Si", "2b", 0.5, 0, 0.9061]], "relaxed_in": "r²SCAN", "starting_structure": "a calculated one, made by putting other elements into a structure from the Materials Project or the Crystallography Open Database and relaxing it with the learned potential PET-OMat"}, "ground_state": {"method": "r²SCAN", "program": "our DFT code", "energy_above_hull_meV_per_atom": 44, "magnetic_order": "none"}, "notes_on_the_results": {"notes": ["Within 1.5 eV of the Fermi level the density of states, per eV and atom and averaged over about 0.1 eV, is highest (0.73) at the lower end of that range. Within 1.5 eV of the Fermi level it is lowest (0.23) at +0.55 eV."]}, "run_times": {"this_property": ["Our DFT code, r²SCAN single point with density of states (12 atoms, 9×9×9 k-mesh, 4,624-point k-mesh for the density of states): 68 s on 16 vCPUs (AMD EPYC)."]}}